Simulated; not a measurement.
{"formula": "AlF3", "space_group": "R-3c", "property": "a dopant's or impurity's charge states, levels and formation energy", "of": {"defect": "Ta on Al's site"}, "series": ["Guests on Al's site in AlF3 (R-3c)", "Ta on Al's site in different crystals"], "results": {"r²SCAN": {"method": {"name": "r²SCAN supercell at one k-point, searched from several starting structures in PBEsol, corrected for its size, and set against HSE06's band edges, with the energies of the states that are stable or nearly so from a larger supercell of 152 atoms", "program": "VASP 6.6.1 for the supercells and the alignment of the band edges, and our DFT code for the host's permittivities, gap in HSE06 and competing phases, with our own scripts for the search, the relaxations and the size correction", "known_error": "As it's run here, against 33 measured levels of 4d and 5d metals on a site (21 in Si or Ge), this method was 0.18 eV off on average, or 14% of the gap (35% at worst), and mostly too high, where guessing mid-gap is 26% off. Any that it didn't find in the gap (5) count as at its edge. That passed our mark. The tests of the method as it's run here weren't blind: the calculation, and our rules for which values count, were refined after results on those cases had been seen, though nothing was fitted to them. Formation energies were checked only for 8 interstitial 3d metals in Si, and were 0.43 eV (16%) from measured ones on average, and mostly too low.", "formation_energies": "They are VASP's, all lowered by 0.26 eV, which is our DFT code's difference from it on single points at a charge of +1, each with its own elements. That is because VASP's PAW files here are lighter. At a charge of +2 the shifted energy still lies about 0.16 eV above our DFT code's."}, "values": {"host_band_gap_in_HSE06_eV": 10.52, "stable_charges": [2, 1, 0, -1, -2], "transition_levels": [{"charges": "+2/+1", "above_valence_band_eV": 4.74, "below_conduction_band_eV": 5.78}, {"charges": "+1/0", "above_valence_band_eV": 6.99, "below_conduction_band_eV": 3.53}, {"charges": "0/-1", "above_valence_band_eV": 9.21, "below_conduction_band_eV": 1.3}, {"charges": "-1/-2", "above_valence_band_eV": 10.13, "below_conduction_band_eV": 0.38}], "formation_energy_with_fermi_level_at_valence_band_top_eV": {"+2": -9.28, "+1": -4.54, "0": 2.44, "-1": 11.65, "-2": 21.78}, "formation_energy_with_fermi_level_in_mid_gap_eV": 0.71, "growth_for_these_energies": {"favours_the_defect": "most", "chemical_potentials_from_elements_at_0_K_eV": {"Ta": -0.07, "Al": -3.04}, "in_equilibrium_with": ["solid Ta₂F₅ (structure by analogy)", "solid TaF₅ from the Materials Project"]}, "unpaired_electrons": {"+2": 0, "+1": 1, "0": 2, "-1": 1, "-2": 2}, "capture_of_a_carrier": {"charge_before": 2, "captures": "electron", "zero_phonon_line_eV": 5.78, "relaxation_energy_eV": 1.58, "mean_phonon_energy_meV": 87, "huang_rhys_factor": 18.2, "classical_barrier_to_nonradiative_capture_eV": 2.79, "emission_peak_if_radiative_eV": 4.2, "emission_width_at_300_K_eV": 0.9}}, "bader_charges": {"method": "Bader's partition of r²SCAN's density in our DFT code, on VASP's structures and spins, in units of e. They are usually much smaller than formal charges.", "by_the_cell's_charge": {"+2": {"guest": 3.36, "atom_that_it_replaces": 2.66, "nearest_neighbours": [{"element": "F", "count": 6, "mean_charge": -0.71, "in_the_perfect_crystal": -0.89}]}, "+1": {"guest": 2.88, "atom_that_it_replaces": 2.66, "nearest_neighbours": [{"element": "F", "count": 6, "mean_charge": -0.78, "in_the_perfect_crystal": -0.89}]}, "0": {"guest": 2.31, "atom_that_it_replaces": 2.66, "nearest_neighbours": [{"element": "F", "count": 6, "mean_charge": -0.83, "in_the_perfect_crystal": -0.89}]}, "−1": {"guest": 1.66, "atom_that_it_replaces": 2.66, "nearest_neighbours": [{"element": "F", "count": 5, "mean_charge": -0.81, "in_the_perfect_crystal": -0.89}]}, "−2": {"guest": 1.16, "atom_that_it_replaces": 2.66, "nearest_neighbours": [{"element": "F", "count": 6, "mean_charge": -0.85, "in_the_perfect_crystal": -0.89}]}}}, "second_code": {"method": "Our DFT code repeated the stable states in r²SCAN as single points on VASP's structures and spins, with its own PAW files and its own energies of the elements. It then searched each for a lower electronic state, with the spin free and the atoms held. The structures, the band edges, any change in a larger supercell and any hydrogen-like estimate are taken from the first calculation, so those aren't checked.", "levels_above_valence_band": {"(+2/+1)": {"VASP_eV": 4.74, "dft_eV": 4.89, "difference_as_percent_of_the_gap": 1.5}, "(+1/0)": {"VASP_eV": 6.99, "dft_eV": 7.05, "difference_as_percent_of_the_gap": 0.6}, "(0/−1)": {"VASP_eV": 9.21, "dft_eV": 9.22, "difference_as_percent_of_the_gap": 0.1}, "(−1/−2)": {"VASP_eV": 10.13, "dft_eV": 10.12, "difference_as_percent_of_the_gap": -0.1}}, "formation_energy_from_the_elements_in_mid_gap": {"VASP_eV": 3.95, "dft_eV": 3.69, "difference_as_percent": -6.6}, "search_by_charge": {"+2": "It found no state more than 0.05 eV lower.", "+1": "It found no state more than 0.05 eV lower.", "0": "It found no state more than 0.05 eV lower.", "−1": "It found no state more than 0.05 eV lower.", "−2": "It found no state more than 0.05 eV lower."}}, "g0w0": {"method": "Our DFT code ran G₀W₀ from r²SCAN, without spin–orbit coupling, on the host's own cell, with a k-mesh of 3×3×3, and on the defect's closed shells, with the supercell's 64 sites and one k-point. A closed shell's quasiparticle gives the level with the atoms held, and our own code corrects that for the cell's size, taking its charge as a point. VASP's energy of the relaxation that follows is added where an electron leaves, and subtracted where one arrives. A level that takes several electrons at once is the mean of its steps. These levels weren't converged in the cell's size or checked against measurements, and a d or f level can depend strongly on the functional from which G₀W₀ starts.", "host's_gap_eV": 13.68, "levels": {"(+2/+1)": {"r²SCAN's_level_as_percent_of_HSE06's_gap": 45, "G₀W₀'s_level_above_its_valence_band_eV": 6.33, "as_percent_of_its_gap": 46, "steps": [{"from_charge": 2, "to_charge": 1, "G₀W₀'s_level_with_the_atoms_held_eV": 8.06, "r²SCAN's_relaxation_energy_eV": 1.58, "change_in_a_larger_supercell_eV": -0.15}]}}}}, "HSE06": {"method": {"name": "HSE06 supercell at one k-point, with the atoms relaxed from where r²SCAN left them after a search in PBEsol, and also from where the other hybrid did, and corrected for its size, with r²SCAN's changes of energy in a larger supercell of 152 atoms", "program": "Our DFT code, after the semilocal runs in VASP 6.6.1, with our own scripts for the search, the relaxations and the size correction", "known_error": "As it's run here, against 33 measured levels of 4d and 5d metals on a site (21 in Si or Ge), this method was 0.12 eV off on average, or 10% of the gap (32% at worst), and mostly too high, where guessing mid-gap is 26% off. Any that it didn't find in the gap (6) count as at its edge. That passed our mark. The tests of the method as it's run here weren't blind: the calculation, and our rules for which values count, were refined after results on those cases had been seen, though nothing was fitted to them."}, "values": {"host_band_gap_eV": 10.54, "stable_charges": [2, 1, 0, -1, -2], "transition_levels": [{"charges": "+2/+1", "above_valence_band_eV": 4.73, "below_conduction_band_eV": 5.81}, {"charges": "+1/0", "above_valence_band_eV": 6.98, "below_conduction_band_eV": 3.56}, {"charges": "0/-1", "above_valence_band_eV": 9.3, "below_conduction_band_eV": 1.24}, {"charges": "-1/-2", "above_valence_band_eV": 10.07, "below_conduction_band_eV": 0.48}], "capture_of_a_carrier": {"charge_before": 2, "captures": "electron", "zero_phonon_line_eV": 5.81, "relaxation_energy_eV": 1.57, "mean_phonon_energy_meV": 87, "huang_rhys_factor": 18.1, "classical_barrier_to_nonradiative_capture_eV": 2.87, "emission_peak_if_radiative_eV": 4.24, "emission_width_at_300_K_eV": 0.9}}}, "DD-RSH-CAM": {"method": {"name": "DD-RSH-CAM supercell at one k-point, with the atoms relaxed from where r²SCAN left them after a search in PBEsol, and also from where the other hybrid did, and corrected for its size, with r²SCAN's changes of energy in a larger supercell of 152 atoms", "program": "Our DFT code, after the semilocal runs in VASP 6.6.1, with our own scripts for the search, the relaxations and the size correction", "known_error": "As it's run here, against 31 measured levels of 4d and 5d metals on a site (21 in Si or Ge), this method was 0.17 eV off on average, or 13% of the gap (32% at worst), and mostly too high, where guessing mid-gap is 25% off. Any that it didn't find in the gap (6) count as at its edge. That passed our mark. It gave no value for 2 more. The tests of the method as it's run here weren't blind: the calculation, and our rules for which values count, were refined after results on those cases had been seen, though nothing was fitted to them."}, "values": {"host_band_gap_eV": 15.53, "stable_charges": [2, 1, 0, -1, -2], "transition_levels": [{"charges": "+2/+1", "above_valence_band_eV": 7.35, "below_conduction_band_eV": 8.17}, {"charges": "+1/0", "above_valence_band_eV": 9.94, "below_conduction_band_eV": 5.58}, {"charges": "0/-1", "above_valence_band_eV": 13.17, "below_conduction_band_eV": 2.36}, {"charges": "-1/-2", "above_valence_band_eV": 13.42, "below_conduction_band_eV": 2.11}], "capture_of_a_carrier": {"charge_before": 2, "captures": "electron", "zero_phonon_line_eV": 8.17, "relaxation_energy_eV": 1.77, "mean_phonon_energy_meV": 92, "huang_rhys_factor": 19.1, "classical_barrier_to_nonradiative_capture_eV": 5.79, "emission_peak_if_radiative_eV": 6.4, "emission_width_at_300_K_eV": 0.98}}}}, "agreement": "The functionals r²SCAN, HSE06 and DD-RSH-CAM agree that this defect can turn positive (a donor level) or negative (an acceptor level), and that it is stable at a charge of +2, +1, 0, −1 and −2. A level counts here however deep it is, and needn't dope the crystal. Of the levels that can be compared, (−1/−2) differs most: r²SCAN, HSE06 and DD-RSH-CAM put it 96%, 96% and 86% of the way up their gaps, and differ by 10% of the gap. These results aren't independent: the hybrids start from r²SCAN's structures and spins, or from each other's, and try no other charge, and r²SCAN takes HSE06's band edges.", "formation_energy_from_the_elements_in_mid_gap": {"about": "The guest comes from its element at 0 K, and any atom that it replaces returns to its own, so no compound limits their chemical potentials. The Fermi level is in the middle of HSE06's gap, and each method has its own lowest charge there. The elements have r²SCAN's structures and magnetic orders in each method, but for weak moments and moves worth under 0.05 eV, and any change that r²SCAN found in a larger supercell is added in each. Unless it's noted otherwise, the r²SCAN and rev-vdW-DF2 values are VASP's, shifted by our DFT code's difference from it on single points in r²SCAN. The HSE06 value comes from the same code and supercells as its levels, with no dispersion forces. The rev-vdW-DF2 value comes from single points in VASP on r²SCAN's structures and spins, at each charge within 0.5 eV of the lowest in r²SCAN. HSE06's and rev-vdW-DF2's formation energies haven't been checked against measurements. HSE06's value rests on elemental Ta, and a hybrid is poorly suited to a metal with partly filled d bands. The shift of VASP's values is 0.26 eV downwards.", "r²SCAN": {"program": "VASP, shifted towards our DFT code", "charge": 1, "energy_eV": 3.69}, "HSE06": {"program": "our DFT code", "charge": 1, "energy_eV": 3.63, "by_charge_with_fermi_level_at_valence_band_top_eV": {"+2": -6.37, "+1": -1.64, "0": 5.34, "−1": 14.64, "−2": 24.71}}, "rev-vdW-DF2": {"program": "VASP, shifted towards our DFT code", "charge": 1, "energy_eV": 3.71}, "agreement": {"on_the_sign": "they agree", "spread_eV": 0.08, "spread_as_percent_of_the_mean_size": 2}}, "explaining_quantities": {"about": "These are for the first supercell, and the charges that came out stable, except those whose energy is only an estimate. Each functional relaxes from the last one's structure, and stops once it's predicted to gain under 8 meV more (16 in r²SCAN, after its first step), so distances may be a few hundredths of an Å off its own minimum, or still the last one's. One k-point can split bonds that should be equal, by as much as 6% for a soft centre in a narrow gap, and so a splitting of that size doesn't show a real distortion. A guest's move off its site may be false too. Orbitals are Kohn–Sham ones at the supercell's one k-point, which misses the band edges, and count from that functional's own valence-band top with no correction for the cell's charge, so they aren't transition levels. The nearest atoms needn't all be bonded.", "host_band_edges_on_r²SCAN's_structure_with_the_mean_potentials_aligned": {"r²SCAN": {"valence_band_top_eV": 0.0, "conduction_band_bottom_eV": 9.08}, "HSE06": {"valence_band_top_eV": -1.18, "conduction_band_bottom_eV": 9.34}}, "host_static_permittivity_in_r²SCAN_principal_values": [4.7, 4.7, 5.0], "r²SCAN": {"moments_and_shares": "within VASP's atomic spheres", "nearest_atoms_of_the_replaced_atom_Å": {"F": [1.8, 1.8, 1.8, 1.8, 1.8, 1.8]}, "by_charge": {"+2": {"no_atom_moved_in_this_functional": true, "nearest_atoms_Å": {"F": [1.9, 1.9, 1.9, 1.9, 1.9, 1.9]}, "guest_off_its_site_Å": 0.0, "largest_move_of_a_host_atom_Å": 0.17, "the_cell's_moment_μB": 0, "highest_filled_orbital": {"eV": 0.1, "percent_on_the_guest": 0}, "lowest_empty_orbital": {"eV": 4.73, "percent_on_the_guest": 82}}, "+1": {"nearest_atoms_Å": {"F": [1.95, 1.96, 1.97, 1.98, 2.0, 2.0]}, "guest_off_its_site_Å": 0.01, "largest_move_of_a_host_atom_Å": 0.27, "the_cell's_moment_μB": 1, "moment_on_the_guest_μB": 0.79, "highest_filled_orbital": {"eV": 4.99, "percent_on_the_guest": 84}, "lowest_empty_orbital": {"eV": 5.82, "percent_on_the_guest": 85}}, "0": {"nearest_atoms_Å": {"F": [2.04, 2.04, 2.04, 2.05, 2.04, 2.05]}, "guest_off_its_site_Å": 0.0, "largest_move_of_a_host_atom_Å": 0.3, "the_cell's_moment_μB": 2, "moment_on_the_guest_μB": 1.54, "highest_filled_orbital": {"eV": 6.77, "percent_on_the_guest": 87}, "lowest_empty_orbital": {"eV": 7.65, "percent_on_the_guest": 88}}, "-1": {"nearest_atoms_Å": {"F": [1.92, 2.04, 2.05, 2.06, 2.09, 2.39]}, "guest_off_its_site_Å": 0.58, "largest_move_of_a_host_atom_Å": 1.53, "the_cell's_moment_μB": 1, "moment_on_the_guest_μB": 0.74, "highest_filled_orbital": {"eV": 6.75, "percent_on_the_guest": 86}, "lowest_empty_orbital": {"eV": 7.83, "percent_on_the_guest": 85}}, "-2": {"nearest_atoms_Å": {"F": [2.01, 2.1, 2.12, 2.13, 2.14, 2.43]}, "guest_off_its_site_Å": 0.61, "largest_move_of_a_host_atom_Å": 1.63, "the_cell's_moment_μB": 2, "moment_on_the_guest_μB": 1.36, "highest_filled_orbital": {"eV": 8.04, "percent_on_the_guest": 86}, "lowest_empty_orbital": {"eV": 9.9, "percent_on_the_guest": 20}}}}, "HSE06": {"moments_and_shares": "Hirshfeld's and Voronoi's, in our DFT code", "nearest_atoms_of_the_replaced_atom_Å": {"F": [1.8, 1.8, 1.8, 1.8, 1.8, 1.8]}, "by_charge": {"+2": {"nearest_atoms_Å": {"F": [1.89, 1.89, 1.89, 1.89, 1.89, 1.89]}, "guest_off_its_site_Å": 0.0, "largest_move_of_a_host_atom_Å": 0.16, "the_cell's_moment_μB": 0, "highest_filled_orbital": {"eV": 0.12, "percent_on_the_guest": 0}, "lowest_empty_orbital": {"eV": 6.55, "percent_on_the_guest": 63}}, "+1": {"nearest_atoms_Å": {"F": [1.94, 1.95, 1.96, 1.97, 1.98, 1.99]}, "guest_off_its_site_Å": 0.01, "largest_move_of_a_host_atom_Å": 0.25, "the_cell's_moment_μB": 1, "moment_on_the_guest_μB": 0.79, "highest_filled_orbital": {"eV": 5.53, "percent_on_the_guest": 66}, "lowest_empty_orbital": {"eV": 7.77, "percent_on_the_guest": 66}}, "0": {"nearest_atoms_Å": {"F": [2.03, 2.03, 2.03, 2.03, 2.03, 2.04]}, "guest_off_its_site_Å": 0.0, "largest_move_of_a_host_atom_Å": 0.29, "the_cell's_moment_μB": 2, "moment_on_the_guest_μB": 1.59, "highest_filled_orbital": {"eV": 7.3, "percent_on_the_guest": 68}, "lowest_empty_orbital": {"eV": 9.55, "percent_on_the_guest": 67}}, "-1": {"nearest_atoms_Å": {"F": [1.9, 2.03, 2.03, 2.04, 2.08, 2.4]}, "guest_off_its_site_Å": 0.59, "largest_move_of_a_host_atom_Å": 1.52, "the_cell's_moment_μB": 1, "moment_on_the_guest_μB": 0.81, "highest_filled_orbital": {"eV": 7.28, "percent_on_the_guest": 67}, "lowest_empty_orbital": {"eV": 9.62, "percent_on_the_guest": 64}}, "-2": {"nearest_atoms_Å": {"F": [1.98, 2.09, 2.11, 2.13, 2.13, 2.43]}, "guest_off_its_site_Å": 0.6, "largest_move_of_a_host_atom_Å": 1.62, "the_cell's_moment_μB": 2, "moment_on_the_guest_μB": 1.56, "highest_filled_orbital": {"eV": 8.6, "percent_on_the_guest": 66}, "lowest_empty_orbital": {"eV": 11.35, "percent_on_the_guest": 7}}}}, "DD-RSH-CAM": {"moments_and_shares": "Hirshfeld's and Voronoi's, in our DFT code", "nearest_atoms_of_the_replaced_atom_Å": {"F": [1.77, 1.77, 1.77, 1.77, 1.77, 1.77]}, "by_charge": {"+2": {"nearest_atoms_Å": {"F": [1.87, 1.87, 1.87, 1.87, 1.87, 1.87]}, "guest_off_its_site_Å": 0.0, "largest_move_of_a_host_atom_Å": 0.19, "the_cell's_moment_μB": 0, "highest_filled_orbital": {"eV": 0.06, "percent_on_the_guest": 0}, "lowest_empty_orbital": {"eV": 11.27, "percent_on_the_guest": 64}}, "+1": {"nearest_atoms_Å": {"F": [1.92, 1.92, 1.95, 1.95, 1.96, 1.97]}, "guest_off_its_site_Å": 0.01, "largest_move_of_a_host_atom_Å": 0.29, "the_cell's_moment_μB": 1, "moment_on_the_guest_μB": 0.8, "highest_filled_orbital": {"eV": 6.17, "percent_on_the_guest": 68}, "lowest_empty_orbital": {"eV": 12.68, "percent_on_the_guest": 66}}, "0": {"nearest_atoms_Å": {"F": [2.01, 2.01, 2.02, 2.02, 2.02, 2.02]}, "guest_off_its_site_Å": 0.01, "largest_move_of_a_host_atom_Å": 0.33, "the_cell's_moment_μB": 2, "moment_on_the_guest_μB": 1.61, "highest_filled_orbital": {"eV": 8.29, "percent_on_the_guest": 70}, "lowest_empty_orbital": {"eV": 14.71, "percent_on_the_guest": 65}}, "-1": {"nearest_atoms_Å": {"F": [1.91, 2.02, 2.02, 2.04, 2.05, 2.39]}, "guest_off_its_site_Å": 0.6, "largest_move_of_a_host_atom_Å": 1.67, "the_cell's_moment_μB": 1, "moment_on_the_guest_μB": 0.82, "highest_filled_orbital": {"eV": 8.54, "percent_on_the_guest": 62}, "lowest_empty_orbital": {"eV": 14.68, "percent_on_the_guest": 63}}, "-2": {"nearest_atoms_Å": {"F": [2.01, 2.09, 2.09, 2.09, 2.09, 2.41]}, "guest_off_its_site_Å": 0.6, "largest_move_of_a_host_atom_Å": 1.79, "the_cell's_moment_μB": 2, "moment_on_the_guest_μB": 1.6, "highest_filled_orbital": {"eV": 9.99, "percent_on_the_guest": 68}, "lowest_empty_orbital": {"eV": 16.35, "percent_on_the_guest": 7}}}}}, "structure": {"host": {"relaxed_in": "r²SCAN", "relaxed_by": "our DFT code", "cell": {"a": 4.884, "c": 12.484}, "sites": [["Al", "6b", 0, 0, 0], ["F", "18e", 0.4135, 0, 0.25]], "starting_structure": "a measured one from the Crystallography Open Database"}, "defect_in_r²SCAN": {"supercell_vectors_Å": [[-4.884, -8.459, 0.0], [-9.768, 0.0, 0.0], [-4.884, -2.82, -8.323]], "the_16_nearest_atoms_from_the_guest_by_charge_Å": {"+2": [["F", -1.53, -0.23, 1.09], ["F", -0.57, -1.44, -1.09], ["F", 0.57, 1.44, 1.09], ["F", 1.53, 0.23, -1.09], ["F", -0.97, 1.21, -1.09], ["F", 0.97, -1.21, 1.09], ["F", -2.0, -2.74, 0.98], ["F", -3.38, 0.36, -0.98], ["F", 2.0, 2.74, -0.98], ["F", 3.38, -0.36, 0.98], ["F", 1.37, -3.11, -0.98], ["F", -1.37, 3.11, 0.98], ["Al", -2.56, 1.45, -2.17], ["Al", 2.54, 1.49, -2.17], ["Al", 0.03, -2.94, -2.17], ["Al", -2.54, -1.49, 2.17]], "+1": [["F", -0.96, 1.24, -1.16], ["F", 0.96, -1.24, 1.17], ["F", 1.58, 0.26, -1.15], ["F", -1.58, -0.27, 1.16], ["F", -0.65, -1.51, -1.14], ["F", 0.65, 1.51, 1.15], ["F", -3.39, 0.36, -0.99], ["F", 3.39, -0.37, 1.0], ["F", 1.38, -3.13, -0.98], ["F", -1.38, 3.12, 1.0], ["F", 2.01, 2.77, -1.0], ["F", -2.02, -2.77, 1.01], ["Al", 0.0, -2.9, -2.13], ["Al", 0.0, 2.9, 2.14], ["Al", -2.52, 1.44, -2.14], ["Al", 2.52, 1.46, -2.14]], "0": [["F", -1.66, -0.2, 1.18], ["F", 0.66, 1.53, 1.19], ["F", 1.66, 0.2, -1.18], ["F", -1.0, 1.33, -1.19], ["F", 1.0, -1.33, 1.19], ["F", -0.66, -1.53, -1.19], ["F", -1.39, 3.13, 1.0], ["F", 2.01, 2.77, -1.0], ["F", -2.01, -2.77, 1.0], ["F", 1.39, -3.13, -1.0], ["F", -3.41, 0.36, -1.01], ["F", 3.41, -0.36, 1.0], ["Al", -2.5, -1.43, 2.12], ["Al", 0.01, 2.88, 2.13], ["Al", 2.49, -1.45, 2.13], ["Al", -2.49, 1.45, -2.13]], "-1": [["F", 0.14, 1.85, -0.5], ["F", -0.24, -1.87, -0.79], ["F", 1.83, -0.17, -0.92], ["F", -1.37, -0.66, 1.39], ["F", 0.86, 1.05, 1.59], ["F", 1.23, -1.55, 1.34], ["Al", -2.04, 0.85, -1.64], ["F", -1.18, 2.77, 1.44], ["F", -1.75, -0.48, -2.88], ["F", -3.32, -0.19, -0.79], ["F", 1.35, 1.35, -2.87], ["Al", 2.77, 1.01, -1.84], ["Al", 0.29, 2.45, 2.45], ["F", 2.43, 2.41, -0.76], ["F", -2.6, 2.37, -0.68], ["F", -1.16, 2.02, -2.81]], "-2": [["F", 0.3, 1.9, -0.59], ["F", -1.32, -0.74, 1.46], ["F", -0.33, -1.95, -0.77], ["F", 1.94, -0.14, -0.86], ["F", 0.96, 1.05, 1.6], ["F", 1.27, -1.56, 1.37], ["Al", -1.95, 0.84, -1.56], ["F", -1.15, 2.8, 1.44], ["F", -3.3, -0.23, -0.79], ["F", -1.74, -0.48, -2.89], ["Al", 0.31, 2.42, 2.42], ["F", 1.4, 1.32, -2.89], ["Al", 2.81, 1.0, -1.81], ["F", 2.54, 2.43, -0.76], ["F", -2.63, 2.42, -0.7], ["F", -1.14, 2.03, -2.82]]}}}, "notes": {"on all the methods": ["Charges from +2 to −2 were calculated, in a supercell of 64 atoms whose images lie 9.8 Å apart. There, at one mean-value k-point, away from Γ, VASP relaxed 66 defect structures with PBEsol, and then, with r²SCAN, the best at each charge that the defect held. A relaxation stops, often at its first step in the second functional, once it is predicted to gain under 4 meV more in the first or 8 meV in the second (16 after its first step), and that gain is counted. One that runs out of steps may have up to 50 meV left. The size correction (after Kumagai and Oba) uses a static permittivity of 4.7 to 5.0 by axis. Of the structures in PBEsol, 36 began from random distortions, at charges of +2, +1, 0, −1 and −2, and four of these came to no usable end. Where PBEsol left other forms near the best there, the lowest few were relaxed in r²SCAN too. Last, six in PBEsol began from the best structure of a nearby charge. That stage found no clearly lower state that is counted.", "Only the nearest neighbours are listed, so longer bonds may be left out.", "Every value leaves out spin–orbit coupling, which in r²SCAN hardly changes the host's gap. It is strong in the 5d shell of Ta, so any level or spin that involves that shell is less sure.", "The host was relaxed with its symmetry kept. On a coarser k-mesh that both codes took, VASP's gap with the supercell's PAW files differs from our DFT code's in HSE06 by −0.041 eV (−0.4%), and in DD-RSH-CAM by −0.172 eV (−1.1%). The conduction-band bottom is set by our DFT code's gap, so depths below it from VASP's cells would change by as much against VASP's own.", "DD-RSH-CAM's share of exact exchange comes from the electronic permittivity in r²SCAN, and wasn't made self-consistent. Fitted to the screening in the random-phase approximation on r²SCAN's bands, its inverse range is 1.55 Å⁻¹.", "The search can still miss a lower structure. In 91 settled defects of a random sample, twelve further random starting structures at each charge that they held lowered the least energy at some Fermi level by over 0.1 eV in 11, in r²SCAN's first supercell. The median of those falls was 0.4 eV (17% of the gap), and the largest 1.9 eV. Counting unstable charges too, 27 of 424 states fell by over 0.1 eV. This record's values include no such further random structures.", "To scale any error here, 0.1 eV is 0.95% of this crystal's gap in HSE06. The tests and other runs of ours that the methods' notes cite mostly used earlier builds of the programs."], "on r²SCAN": ["Aligned by the mean electrostatic potential, HSE06's valence-band top lies 1.18 eV below r²SCAN's, and its conduction-band bottom 0.26 eV above r²SCAN's, whose gap is 9.08 eV with the supercell's settings. Unless it is said below, a deep level stays put while those edges move, so its depth changes by that edge's shift.", "With r²SCAN, VASP also relaxed the states that are stable or nearly so in a larger supercell, of 152 atoms whose images lie 12.5 Å apart, and corrected them likewise. That changed their energies by +0.19 eV at +2, +0.04 eV at +1, −0.05 eV at 0, −0.18 eV at −1 and −0.29 eV at −2. The results include those changes, while the structures and the relaxation that follows a capture are the first cell's. Any other charge takes the change of the nearest one that was repeated. Counting from the valence-band top, the first cell alone gave (+2/+1) at 4.89 eV; (+1/0) at 7.07 eV; (0/−1) at 9.35 eV; (−1/−2) at 10.24 eV. A still larger cell might move (+2/+1), (0/−1) and (−1/−2) by up to as much again, either way.", "At a charge of +2, it has 6 F at 1.90 Å, where Al had 6 F at 1.80 Å. At a charge of +1, with one unpaired electron and 91% of the atoms' spin on one Ta, it has 6 F at 1.95 to 2.00 Å, where Al had 6 F at 1.80 Å. At a charge of 0, with two unpaired electrons and 92% of the atoms' spin on one Ta, it has 6 F at 2.04 Å, where Al had 6 F at 1.80 Å. At a charge of −1, with one unpaired electron and 91% of the atoms' spin on one Ta, it has 5 F at 1.92 to 2.09 Å, where Al had 6 F at 1.80 Å (of which 1 F is now 2.39 Å away), and lies 0.6 Å off the site, and one F atom has moved 1.5 Å off its site. At a charge of −2, with two unpaired electrons and 91% of the atoms' spin on one Ta, it has 6 F at 2.01 to 2.43 Å, where Al had 6 F at 1.80 Å, and lies 0.6 Å off the site, and one F atom has moved 1.6 Å off its site.", "At a charge of +2 the defect can capture an electron from the conduction-band bottom, which frees 5.78 eV. The atoms then move, by 1.4 amu^½ Å in mass-weighted distance, and give 1.58 eV to phonons, so the emission peaks at 4.20 eV. Of that relaxation, 0.65 eV is the correction for the cell's size, mostly for the ions' polarisation beyond it. The motion and its forces are only those within the cell. By the forces that set off that motion, the phonons' mean energy is 87 meV, and so the Huang–Rhys factor is 18. That makes the band 0.87 eV wide at half its height in the cold, and 0.90 eV at 300 K. The two states' parabolas cross 2.8 eV up, which is the classical barrier to capture without light. Any error in HSE06's gap passes into these energies. Stiff modes rule the phonons' mean energy, so the Huang–Rhys factor is a lower bound. This isn't the light of a transition within Ta's own d or f shells, which wasn't calculated. In our tests of an earlier version of this method in GaN, emission peaks were 0.15 to 0.9 eV too low, or 4 to 26% of its gap.", "Where Ta has a partly filled d or f shell, its levels are less sure, since r²SCAN misplaces such a shell.", "F₂ is taken as no richer than at 1000 K and 1 bar, and all else is at 0 K. With the Fermi level less than 4.64 eV above the valence-band top its energy is below zero, so it would form until it had pushed the Fermi level back.", "The size correction reaches 1.7 eV in the first supercell, so the energy at a charge of +2 and −2 is less sure. HSE06 often makes so wide a gap too narrow, by a few tenths of an eV or, in the widest, by over 2 eV, so levels may lie further from one edge or both than is given, and one just inside the true gap may be missed. The edges' error also passes into the formation energies of charged states, and of those with a shallow or localised carrier.", "The chemical potentials rest on energies at 0 K in r²SCAN, by our DFT code, of the elements, the host and any competing phases, each relaxed within its symmetry and searched for lower magnetic states in small cells. Those phases were picked from lists of known and predicted crystals by earlier calculations and learned potentials' estimates, so one may have been missed. Unmeasured cells that seem to be only the host with a little of the guest weren't counted.", "The potentials depend on a compound of which our lists have no measured structure. If it isn't really so stable, the defect would usually cost less.", "The potentials depend on a compound that is made of molecules, and is counted as a solid at 0 K. If it's a gas in a real growth, the defect's cost could differ by an eV or more."], "on HSE06": ["Our DFT code then relaxed the perfect cell and seven of the defect's structures in HSE06, on the same lattice. The perfect cell's atoms moved by up to 0.01 Å, which gained 0.02 eV, and the defect's structures were given the same moves beforehand. The valence-band top and the gap of 10.54 eV are HSE06's by our DFT code for the crystal's own cell, whose atoms were relaxed likewise, but on a k-mesh and with its symmetry kept. That widened the gap by 0.03 eV.", "At each structure's end our DFT code searched for a lower electronic state, with the net spin free. The atoms were held in that search, so it can miss a state that is lower only once they have moved. For the states that count it found none more than 0.03 eV lower.", "At a charge of −1 the defect was also relaxed from the structure and spin that it has in DD-RSH-CAM, which gave no clearly lower state that it holds tightly. At a charge of −2 the defect was also relaxed from the structure and spin that it has in DD-RSH-CAM, which gave no clearly lower state that it holds tightly.", "With r²SCAN, VASP also relaxed the states that are stable or nearly so in a larger supercell, of 152 atoms whose images lie 12.5 Å apart, and corrected them likewise. That changed their energies by +0.19 eV at +2, +0.04 eV at +1, −0.05 eV at 0, −0.18 eV at −1 and −0.29 eV at −2. HSE06 wasn't run in that cell, and its energies at those charges are given the same changes. A still larger cell might move a level by up to as much again, either way. Any other charge takes the change of the nearest one that was repeated.", "As the Fermi level rises through the gap, the defect's charge goes from +2 to +1, then 0, then −1, then −2. (+2/+1) lies 4.73 eV above the valence-band top and 5.81 eV below the conduction-band bottom. (+1/0) lies 6.98 eV above the valence-band top and 3.56 eV below the conduction-band bottom. (0/−1) lies 9.30 eV above the valence-band top and 1.24 eV below the conduction-band bottom. (−1/−2) lies 10.07 eV above the valence-band top and 0.48 eV below the conduction-band bottom.", "Counting from the valence-band top, the study from r²SCAN's energies, in HSE06's gap of 10.52 eV on r²SCAN's structure, has (+2/+1) at 4.74 eV; (+1/0) at 6.99 eV; (0/−1) at 9.21 eV; (−1/−2) at 10.13 eV.", "At a charge of +2, it has 6 F at 1.89 Å, where Al had 6 F at 1.80 Å. At a charge of +1, with one unpaired electron and 79% of the atoms' spin on one Ta, it has 6 F at 1.94 to 1.99 Å, where Al had 6 F at 1.80 Å. At a charge of 0, with two unpaired electrons and 80% of the atoms' spin on one Ta, it has 6 F at 2.03 Å, where Al had 6 F at 1.80 Å. At a charge of −1, with one unpaired electron and 80% of the atoms' spin on one Ta, it has 5 F at 1.90 to 2.08 Å, where Al had 6 F at 1.80 Å (of which 1 F is now 2.40 Å away), and lies 0.6 Å off the site, and one F atom has moved 1.5 Å off its site. At a charge of −2, with two unpaired electrons and 78% of the atoms' spin on one Ta, it has 5 F at 1.98 to 2.13 Å, where Al had 6 F at 1.80 Å (of which 1 F is now 2.43 Å away), and lies 0.6 Å off the site, and one F atom has moved 1.6 Å off its site.", "The defect's own relaxation in HSE06 gained 0.01 eV at +2, 0.03 eV at +1, 0.00 eV at 0, 0.01 eV at −1 and 0.01 eV at −2.", "At a charge of +2 the defect can capture an electron from the conduction-band bottom, which frees 5.81 eV. The atoms then move, by 1.3 amu^½ Å in mass-weighted distance, and give 1.57 eV to phonons, so the emission peaks at 4.24 eV. Of that relaxation, 0.64 eV is the correction for the cell's size, mostly for the ions' polarisation beyond it. The motion and its forces are only those within the cell. By the forces that set off that motion, the phonons' mean energy is 87 meV, and so the Huang–Rhys factor is 18. That makes the band 0.87 eV wide at half its height in the cold, and 0.90 eV at 300 K. The two states' parabolas cross 2.9 eV up, which is the classical barrier to capture without light. Any error in HSE06's gap passes into these energies. Stiff modes rule the phonons' mean energy, so the Huang–Rhys factor is a lower bound. This isn't the light of a transition within Ta's own d or f shells, which wasn't calculated. This hybrid's light, as it's calculated here, wasn't checked against measurement.", "Where Ta has a partly filled d or f shell, its levels are less sure, since its starting structures and spins come from semilocal functionals, and a hybrid too can misplace such a shell.", "HSE06 often makes so wide a gap too narrow, by a few tenths of an eV or, in the widest, by over 2 eV, so levels may lie further from one edge or both than is given, and one just inside the true gap may be missed."], "on DD-RSH-CAM": ["Our DFT code then relaxed the perfect cell and seven of the defect's structures in DD-RSH-CAM, on the same lattice. The perfect cell's atoms moved by up to 0.14 Å, which gained 0.98 eV, and the defect's structures were given the same moves beforehand. The valence-band top and the gap of 15.53 eV are DD-RSH-CAM's by our DFT code for the crystal's own cell, whose atoms were relaxed likewise, but on a k-mesh and with its symmetry kept. That widened the gap by 0.12 eV. DD-RSH-CAM's share of exact exchange falls from 100% at short range to 51% at long range, which is the inverse of the crystal's electronic permittivity, and is half way between at 0.3 Å.", "At each structure's end our DFT code searched for a lower electronic state, with the net spin free. The atoms were held in that search, so it can miss a state that is lower only once they have moved. For the states that count it found none more than 0.03 eV lower.", "At a charge of −1 the defect was also relaxed from the structure and spin that it has in HSE06, which gave no clearly lower state that it holds tightly. At a charge of −2 the defect was also relaxed from the structure and spin that it has in HSE06, which gave no clearly lower state that it holds tightly.", "With r²SCAN, VASP also relaxed the states that are stable or nearly so in a larger supercell, of 152 atoms whose images lie 12.5 Å apart, and corrected them likewise. That changed their energies by +0.19 eV at +2, +0.04 eV at +1, −0.05 eV at 0, −0.18 eV at −1 and −0.29 eV at −2. DD-RSH-CAM wasn't run in that cell, and its energies at those charges are given the same changes. A still larger cell might move a level by up to as much again, either way. Any other charge takes the change of the nearest one that was repeated.", "As the Fermi level rises through the gap, the defect's charge goes from +2 to +1, then 0, then −1, then −2. (+2/+1) lies 7.35 eV above the valence-band top and 8.17 eV below the conduction-band bottom. (+1/0) lies 9.94 eV above the valence-band top and 5.58 eV below the conduction-band bottom. (0/−1) lies 13.17 eV above the valence-band top and 2.36 eV below the conduction-band bottom. (−1/−2) lies 13.42 eV above the valence-band top and 2.11 eV below the conduction-band bottom.", "Counting from the valence-band top, the study from r²SCAN's energies, in HSE06's gap of 10.5 eV, has (+2/+1) at 4.74 eV; (+1/0) at 6.99 eV; (0/−1) at 9.21 eV; (−1/−2) at 10.13 eV. That puts (+2/+1) 5.78 eV, (+1/0) 3.53 eV, (0/−1) 1.30 eV and (−1/−2) 0.38 eV below HSE06's conduction-band bottom.", "At a charge of +2, it has 6 F at 1.87 Å, where Al had 6 F at 1.77 Å. At a charge of +1, with one unpaired electron and 80% of the atoms' spin on one Ta, it has 6 F at 1.92 to 1.97 Å, where Al had 6 F at 1.77 Å. At a charge of 0, with two unpaired electrons and 81% of the atoms' spin on one Ta, it has 6 F at 2.02 Å, where Al had 6 F at 1.77 Å. At a charge of −1, with one unpaired electron and 81% of the atoms' spin on one Ta, it has 5 F at 1.91 to 2.05 Å, where Al had 6 F at 1.77 Å (of which 1 F is now 2.39 Å away), and lies 0.6 Å off the site, and one F atom has moved 1.7 Å off its site. At a charge of −2, with two unpaired electrons and 80% of the atoms' spin on one Ta, it has 6 F at 2.01 to 2.41 Å, where Al had 6 F at 1.77 Å, and lies 0.6 Å off the site, and one F atom has moved 1.8 Å off its site.", "The defect's own relaxation in DD-RSH-CAM gained 0.05 eV at +2, 0.05 eV at +1, 0.08 eV at 0, 0.28 eV at −1 and 0.30 eV at −2.", "At a charge of +2 the defect can capture an electron from the conduction-band bottom, which frees 8.17 eV. The atoms then move, by 1.4 amu^½ Å in mass-weighted distance, and give 1.77 eV to phonons, so the emission peaks at 6.40 eV. Of that relaxation, 0.69 eV is the correction for the cell's size, mostly for the ions' polarisation beyond it. The motion and its forces are only those within the cell. By the forces that set off that motion, the phonons' mean energy is 92 meV, and so the Huang–Rhys factor is 19. That makes the band 0.95 eV wide at half its height in the cold, and 0.98 eV at 300 K. The two states' parabolas cross 5.8 eV up, which is the classical barrier to capture without light. Any error in DD-RSH-CAM's gap passes into these energies. Stiff modes rule the phonons' mean energy, so the Huang–Rhys factor is a lower bound. This isn't the light of a transition within Ta's own d or f shells, which wasn't calculated. This hybrid's light, as it's calculated here, wasn't checked against measurement.", "Where Ta has a partly filled d or f shell, its levels are less sure, since its starting structures and spins come from semilocal functionals, and a hybrid too can misplace such a shell.", "In our tests on seven alkali halides, DD-RSH-CAM's gap was within 0.45 eV of the measured one in five, and 0.8 and 1.3 eV too wide in the two fluorides. So this gap may be too wide, and levels may lie nearer one edge or both than is given."]}, "run_times": ["HSE06 single point, with a search for lower states, in our DFT code, 2 runs (64 atoms): 109 to 739 s each on 8 vCPUs (AMD EPYC).", "HSE06 relaxation, with a search for lower states, in our DFT code, 8 runs (64 atoms): 71 to 2,551 s each on 8 vCPUs (AMD EPYC, Intel Xeon).", "HSE06 band edges of the host in our DFT code (8 atoms): 6 s on 16 vCPUs (AMD EPYC).", "HSE06 relaxation of the host's own cell in our DFT code (8 atoms): 19 s on 8 vCPUs (AMD EPYC).", "HSE06 band edges of the host in our DFT code (8 atoms): 10 s on 8 vCPUs (AMD EPYC).", "DD-RSH-CAM single point, with a search for lower states, in our DFT code, 2 runs (64 atoms): 190 to 4,034 s each on 8 vCPUs (AMD EPYC).", "DD-RSH-CAM relaxation, with a search for lower states, in our DFT code, 8 runs (64 atoms): 182 to 4,764 s each on 8 vCPUs (AMD EPYC, Intel Xeon).", "DD-RSH-CAM band edges of the host in our DFT code (8 atoms): 11 s on 16 vCPUs (AMD EPYC).", "DD-RSH-CAM relaxation of the host's own cell in our DFT code (8 atoms): 32 s on 8 vCPUs (AMD EPYC).", "DD-RSH-CAM band edges of the host in our DFT code (8 atoms): 18 s on 8 vCPUs (AMD EPYC).", "HSE06 single point of a reference in our DFT code, 2 runs (1 atoms): 11 to 27 s each on 8 vCPUs (AMD EPYC).", "r²SCAN single point, with a search for lower states, in our DFT code, 6 runs (64 atoms): 21 to 118 s each on 8 vCPUs (AMD EPYC).", "r²SCAN single point of a reference in our DFT code, 2 runs (1 atoms): 3 to 4 s each on 8 vCPUs (AMD EPYC).", "G₀W₀ of the host in our DFT code (8 atoms): 5 s on 16 vCPUs (AMD EPYC).", "G₀W₀ of a doped supercell in our DFT code (64 atoms): 53 s on 16 vCPUs (Intel Xeon)."]}